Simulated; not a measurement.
{"formula": "HfAu3", "space_group": "Pmmn", "property": "electric field gradients and quadrupole couplings", "method": {"name": "r²SCAN", "program": "dft", "known_error": "These runs use's own PAW data, which differ from the ground state's."}, "notes": ["The gradients are for atoms at rest. Vzz is the tensor's principal value of largest size. A coupling is the size of eQVzz/h, for the isotope's tabulated quadrupole moment Q (Stone, IAEA, INDC(NDS)-0833, 2021). A site's number counts its element's sites in the structure's order.", "Spin–orbit coupling is left out, which can move the gradients at and beside Hf and Au. In our tests it moved some heavy elements' by next to nothing, and Bi's in Bi₂Se₃ by over half."], "caution": "Some of these results are doubtful; see the notes after them.", "values": {"sites": {"Hf": {"Vzz_1e21_V_per_m2": 0.83, "asymmetry": 0.02, "isotope": "177Hf", "quadrupole_coupling_size_MHz": 67.2, "highest_NQR_line_MHz": 14.4}, "Au1": {"Vzz_1e21_V_per_m2": 10.3, "asymmetry": 0.47, "Vzz_axis": "along a", "isotope": "197Au", "quadrupole_coupling_size_MHz": 137, "highest_NQR_line_MHz": 70.8}, "Au2": {"Vzz_1e21_V_per_m2": 6.63, "asymmetry": 0.04, "Vzz_axis": "towards a neighbouring Au", "isotope": "197Au", "quadrupole_coupling_size_MHz": 87.7, "highest_NQR_line_MHz": 43.9}}}, "structure": {"origin_choice": 2, "cell": {"a": 4.825, "b": 6.06, "c": 4.915}, "sites": [["Hf", "2a", 0.25, 0.25, 0.1605], ["Au", "2b", 0.25, 0.75, 0.1558], ["Au", "4e", 0.25, 0.5021, 0.6634]], "relaxed_in": "r²SCAN", "starting_structure": "a calculated one from the Materials Project"}, "ground_state": {"method": "r²SCAN", "program": "dft", "energy_above_hull_meV_per_atom": 0, "magnetic_order": "none"}, "notes_on_the_results": {"notes": ["By Löwdin's projections in the DFT code, Au1's d orbitals hold 9.61 electrons, and dxy + dx²−y² − (dxz + dyz)/2 − dz² is +0.02, with z along the axis of Vzz; Au2's d orbitals hold 9.60 electrons, and dxy + dx²−y² − (dxz + dyz)/2 − dz² is −0.03, with z along the axis of Vzz. These counts move charge from anions to cations, so they compare only between sites with like neighbours, and to about 0.03 electron. A positive imbalance makes Vzz more positive, but uneven p orbitals, which aren't counted, often outweigh it.", "The gradient at Au1 and Au2 is less sure than the known error says. Those of linear gold(I) were 11 to 38% too small, and those of square-planar gold(III) up to 1.9 mm/s off, most of all where the measured one is near zero.", "At Hf, a coarser mesh of k-points may change the gradient by up to a quarter, or by 0.04 × 10²¹ V/m² where it is small."]}, "run_times": {"this_property": ["r²SCAN single point with electric field gradients (8 atoms, 2,772 k-points): 69 s on 16 vCPUs (Intel Xeon).", "r²SCAN single point with electric field gradients on a coarser k-mesh as a check (8 atoms, 1,280 k-points): 65 s on 4 vCPUs (Intel Xeon).", "r²SCAN single point (8 atoms, 588 k-points): 32 s on 4 vCPUs (AMD EPYC).", "Together these used 25 vCPU-minutes."]}}